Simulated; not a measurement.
{"formula": "La3NiZn", "space_group": "C2/m", "property": "orbital make-up of the electronic states", "method": {"name": "r²SCAN, with Löwdin's projections of the states", "program": "our DFT code", "known_error": "In our tests on 61 crystals, our DFT code and VASP agreed within 0.05 eV on a centre and 1 point on a share nine times in ten, but another choice of orbitals often changes a share by 10 to 60% of itself, and typically moves a centre by 0.1 eV, or by 0.3 for an early metal's d and 0.7 for a metal's p."}, "notes": ["Our DFT code projects the states on free atoms' orbitals, made orthogonal by Löwdin's method, and our own script averages over energy, so counts and shares are approximate.", "A shell's centre is the mean energy of the middle 80% of its filled states, over all its element's atoms, and its marks are the means around their 10% and 90% points. Its count includes its share of the bonds, so a formally empty shell has one too.", "In our tests against measurement (in arXiv:1505.05245 and arXiv:2007.11150), r²SCAN put the d states of Zn and Cd 1.6 to 3.2 eV too high.", "Energies are from the Fermi level, and states are counted down to −12 eV, or −17 for La 5d and Zn 3d. A shell may have gaps between its marks, so its centre is a mean and needn't be a level. Weight in a distant band can pull a mark far out, and the centre too.", "Densities of states are of both spins, and are converged to about 5%, except beside narrow peaks and in dips. Those at the Fermi level are averaged over about 0.1 eV, so beside a steep edge they take in its tail.", "The rest of the states lies in shells that aren't named, such as most elements' outer s, or in no orbital, as between the atoms. Most metals' empty p shells aren't projected on, so their neighbours' counts and shares take in part of that weight.", "The d shell of La is wide enough to take in part of the neighbours' states, so its weight in the filled states and at the Fermi level can be too high.", "The f shell of La is empty in the free atom, so its count is mixed in from other states, and its weight in the filled states and at the Fermi level depends much on the projection."], "structure": {"cell": {"a": 9.171, "b": 6.765, "c": 9.684, "beta": 119.93}, "sites": [["La", "4i", 0.1009, 0, 0.3161], ["La", "4i", 0.3003, 0, 0.6972], ["La", "4i", 0.2733, 0, 0.0863], ["Ni", "4g", 0, 0.3007, 0], ["Zn", "4h", 0, 0.3184, 0.5]], "relaxed_in": "r²SCAN", "starting_structure": "a calculated one from the Alexandria database"}, "values": {"filled_shells": {"La 5d": {"electrons_per_atom": 2.5, "centre_eV": -1.47, "lower_mark_eV": -3.7, "upper_mark_eV": -0.2}, "La 4f": {"electrons_per_atom": 0.2, "centre_eV": -1.13, "lower_mark_eV": -2.7, "upper_mark_eV": -0.2}, "Ni 3d": {"electrons_per_atom": 8.8, "centre_eV": -1.86, "lower_mark_eV": -2.3, "upper_mark_eV": -1.1}, "Zn 3d": {"electrons_per_atom": 9.9, "centre_eV": -6.99, "lower_mark_eV": -7.3, "upper_mark_eV": -6.8}}, "states_at_the_fermi_level_per_eV_per_atom": 0.78, "mean_states_per_eV_per_atom_in_ranges_from_the_fermi_level": {"−1.5 to 0 eV": 1.05, "−0.3 to 0 eV": 0.95, "0 to 0.3 eV": 0.78, "0 to 1.5 eV": 1.19}, "shares_at_the_fermi_level_percent": {"La 5d": 67, "Ni 3d": 9, "La 4f": 8, "the rest": 16}, "states_at_the_fermi_level_per_eV_per_atom_of_its_element": {"La 5d": 0.87, "La 4f": 0.1, "Ni 3d": 0.34, "Zn 3d": 0.012}}, "ground_state": {"method": "r²SCAN", "program": "our DFT code", "energy_above_hull_meV_per_atom": 24, "magnetic_order": "none"}, "notes_on_the_results": {"notes": ["Within 1.5 eV of the Fermi level the density of states, per eV and atom and averaged over about 0.1 eV, is highest (1.82) at +1.45 eV. Within 1.5 eV of the Fermi level it is lowest (0.77) at +0.05 eV."]}, "run_times": {"this_property": ["Our DFT code, r²SCAN single point with density of states (10 atoms, 7×7×7 k-mesh, 13×13×13 k-mesh for the density of states): 98 s on 16 vCPUs (AMD EPYC)."]}}